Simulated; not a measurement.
{"step": "TaCl5* → TaCl4* + Cl*", "covered_by": "I*, 10 in the cell, or 6.5 a nm²", "face": "TaSi₂(10-12)", "about": "Part of a network of reactions for the thermal atomic layer deposition of TaSi2 on itself. The slab was cut from the crystal at rev-vdW-DF2's lattice (a = 4.800, c = 6.586 Å), and is 7.6 Å thick, with its lowest 52% of atoms held and Si outermost. In rev-vdW-DF2 it had the lowest surface energy of 24 endings of 6 low-index faces that aren't polar, each in its smallest cell, at chemical potentials midway between those of the film's equilibria with its two neighbouring solids. In rev-vdW-DF2's tests of this slab with Cl, CO and an adatom, a finer k-mesh than the energies' moved an energy of adsorption by up to 0.009 eV (0.6%), a wider cell (where the site was the same) by 0.01 eV (0.7%), and more held layers by 0.06 eV (3.8%), where the percentages are of those energies' mean size.", "method": "Plane-wave PAW DFT in our DFT code. rev-vdW-DF2 made the structures and vibrations, from starts that learned potentials proposed, and r²SCAN+rVV10, optB88-vdW and RPBE are single points on those structures. optB88-vdW is close kin to rev-vdW-DF2, so their agreement shows little. RPBE has no dispersion, so it binds large fragments too weakly, to the slab and to each other. A star marks what is adsorbed. Energies are electronic, with no zero-point energy unless they say so. PET-MAD ran with D3 dispersion. The slab is Ta27Si60, with its lowest 45 atoms held, in a cell of 1.53 nm² by 27.5 Å, with a dipole correction. Its k-mesh is 2×2 shifted for structures and 3×3 shifted for energies, which are extrapolated from a Gaussian smearing of 0.2 eV. Each energy had a search for lower electronic states. rev-vdW-DF2's also tested for a magnet, and the other methods have spin only where it found one. In a bond or a structure the slab's atoms are marked (s) and the layer's (l), and z is from the slab's highest atom under the layer alone. Atoms count as bonded within 1.22 times the sum of their covalent radii plus 0.1 Å, and hollows of different stacking aren't told apart. Wavenumbers are with the slab held still, so by the reduced mass the stretch of a bond to one of its atoms is too low, by up to about half where that atom is much the lighter. The layer is held still too, so the stretch of a heavy atom's bond to one of its light atoms can be several times too low. The layer's copies are spectators, and whatever the equation names is added to them. Every structure has that same count, which stay whole on the slab but are arranged anew, and its energy is taken against the layer alone, as its own search arranged it, which needn't be the lowest way. What is added can squeeze the spectators into the rest of a small cell, which can cost more than on a wide face at this coverage. Only a metal atom that is added, bare or in a complex, may bond to spectators, and not if one of its ligands is their like. Any other bond to one counts as another species, and so as another step. Whether such a layer would form, or last at a process's temperature, isn't tested here. Each reactant and product is at its lowest found, in a cell of its own with the whole layer. But TaCl5* was sought by landing the free molecule, so a lower form may lie behind a barrier. A path may pass through such a form, and the values still count from the given one.", "the_layer_alone_in_rev-vdW-DF2": {"copies_by_their_bonds": {"I to 1 Si and 1 Ta": 5, "I to 1 Si": 4, "I to 1 Ta": 1}, "it_rebuilds_the_face": "It moves atoms of the slab by up to about 0.8 Å."}, "search": "The learned potential PET-MAD began 18 scans and 40 guesses with the bonds half made, tried tops in 112 further arrangements of the spectators, and refined the lowest.", "known_errors": ["Against 15 barriers of small molecules on Ru, Rh, Ir and NiAl, derived from measurements (three are those of functionals that match molecular beams, one of them RPBE), the mean absolute error was 0.41 eV (46% of the mean size) in rev-vdW-DF2, 0.50 (55%) in r²SCAN+rVV10, 0.35 (39%) in optB88-vdW and 0.16 (18%) in RPBE. On average rev-vdW-DF2 put the 7 from the gas 0.56 eV (77%) too low, the 5 splittings on the surface 0.29 eV (31%) too low and the 3 recombinations 0.28 eV (22%) too high. In rev-vdW-DF2, 29 differences between them of over 0.2 eV (0.87 on average) were 58% off, and 86% had the right sign. So rev-vdW-DF2 missed our pass mark (0.2 eV and 25%, with differences under 50% off and 85% right in sign). RPBE met it. Trends between faces are barely tested. No measured case had a halogen, a precursor or a large ligand, or was on Mo or a silicide.", "In all 26 whole reactions that were checked against tabulated enthalpies (of metal halides, carbonyls and RuO₄), all four methods put the way from the gaseous precursor to the film too far uphill, by a mean 1.6 to 1.9 eV a molecule (47% to 57% of the mean size). Their spread doesn't show this error, and how it's shared among the steps is unknown.", "That check is of clean faces. Among spectators only two values were checked, water's binding among O on Ru and CO's barrier to burning among O on Rh (with 0.44 of a layer, against the measured 0.5), and the mean absolute error was 0.18 eV (20% of the mean size) in rev-vdW-DF2, 0.33 (37%) in r²SCAN+rVV10, 0.18 (21%) in optB88-vdW and 0.27 (30%) in RPBE. These are too few for a pass.", "A lower arrangement may exist. A fragment that is no step's reactant has seldom had such a start.", "Of 161 random states and tops on covered faces, a search twice as long from another seed found one lower by over 0.1 eV for 29 (18%), by 1.12 eV at most, and only a higher one for 25. It found one for 1 of the 2 that had none.", "In 14 random cases with no spin in the narrower cells, VASP's r²SCAN+rVV10 gave the saddles' heights over their two ends within 0.008 eV of this program's on average (1.0% of their mean size), and 0.04 eV at worst."], "outcome": "Its barrier is unknown, which doesn't show that the step is slow. At the top that was found, a spectator had reacted or been pushed off, or an atom of the slab had left its site. That may mean that the layer leaves it no room or reacts with it, or only that the search failed.", "notes": ["TaCl5* is bound differently on the clean face (Ta to 5 Si and 2 Ta; Cl to 1 Si (×2); Cl to 1 Ta (×2)), so the two faces' values are of unlike states."], "doubts": ["Some of these results are doubtful; see the notes after them."], "notes_on_the_results": {"doubts": ["TaCl5*, with the layer, moves an atom of the slab by about 0.85 Å, so it doesn't simply lie on the face as that was cut.", "In rev-vdW-DF2 4 of 7 starts of TaCl5* didn't stay as they were. The lowest of those bonded to a spectator, or changed or pushed off one, 0.00 eV above the given state.", "Cl*, with the layer, moves an atom of the slab by about 1.11 Å, so it doesn't simply lie on the face as that was cut."]}, "run_times": ["a search for a fragment's layers with the learned potential PET-MAD (103 atoms): 1,424 s on 16 vCPUs (AMD EPYC).", "anneals by molecular dynamics, and relaxations with a learned potential, and not DFT (97 atoms): 120 s on one shared H100.", "relaxations with a learned potential, and not DFT (97 atoms): 1 s on one shared H100.", "rev-vdW-DF2 relaxation of a slab in our DFT code, 4 runs (97 atoms): 125 to 141 s each on 16 vCPUs (AMD EPYC).", "rev-vdW-DF2 single point on a slab in our DFT code, with a search for lower electronic states, 4 runs (97 to 103 atoms): 62 to 884 s each on 16 vCPUs (AMD EPYC, Intel Xeon).", "a search for a fragment's poses with the learned potential PET-MAD (93 atoms): 1,652 s on 16 vCPUs (AMD EPYC).", "a search for a step's saddles with the learned potential PET-MAD, 2 runs (93 to 103 atoms): 763 to 3,165 s each on 16 vCPUs (AMD EPYC, Intel Xeon).", "a search for a fragment's poses among spectators with the learned potential PET-MAD (103 atoms): 730 s on 16 vCPUs (Intel Xeon).", "rev-vdW-DF2 search for a saddle and its ends in our DFT code, with the learned potential PET-MAD choosing the steps (103 atoms): 2,028 s on 16 vCPUs (Intel Xeon).", "r²SCAN+rVV10 single point on a slab in our DFT code, with a search for lower electronic states, 2 runs (97 to 103 atoms): 229 to 335 s each on 16 vCPUs (AMD EPYC).", "optB88-vdW single point on a slab in our DFT code, with a search for lower electronic states, 2 runs (97 to 103 atoms): 115 to 148 s each on 16 vCPUs (AMD EPYC, Intel Xeon).", "RPBE single point on a slab in our DFT code, with a search for lower electronic states, 2 runs (97 to 103 atoms): 93 to 163 s each on 16 vCPUs (AMD EPYC, Intel Xeon).", "rev-vdW-DF2 force constants of an adsorbate by finite differences in our DFT code (103 atoms): 1,013 s on 16 vCPUs (AMD EPYC)."]}